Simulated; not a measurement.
{"formula": "SrZnNiF6", "space_group": "P-31c", "property": "Bader charges", "method": {"name": "r²SCAN+U (U = 2.4 eV on Ni), with Bader's analysis of the density", "program": "our DFT code", "known_error": "In our tests on over 100 crystals, our DFT code's and VASP's mean charges of an element differed by 0.01 e in the median, and by about 0.3 e at most, in perchlorates, where our DFT code's match a calculation with all the electrons."}, "notes": ["A Bader charge is not an oxidation state: in a salt it's usually smaller, and in an alloy it also counts how the atoms share the space.", "Our own script averages the atoms' charges, and gives any maximum of the density on a bond between two like atoms of a non-metal or metalloid to those atoms.", "The remaining notes are on the crystal's structure and ground state.", "In our tests on five chlorides and bromides, the gap in r²SCAN with a U was up to 1.5 eV too narrow. We have tested no fluoride, whose gap may be several eV too narrow.", "r²SCAN+U can choose the wrong magnetic order, or give one to a crystal that really has none."], "caution": "The crystal's structure or ground state is in some doubt; see the notes after the results.", "structure": {"cell": {"a": 5.279, "c": 10.448}, "sites": [["Sr", "2b", 0, 0, 0], ["Zn", "2c", "1/3", "2/3", 0.25], ["Ni", "2d", "2/3", "1/3", 0.25], ["F", "12i", 0.0031, 0.3658, 0.6434]], "relaxed_in": "r²SCAN+U (U = 2.4 eV on Ni)", "starting_structure": "a calculated one from the Alexandria database"}, "values": {"mean_charges_e": {"Sr": 1.76, "Zn": 1.51, "Ni": 1.49, "F": -0.79}, "mean_basin_volumes_Å3": {"Sr": 17.6, "Zn": 8.5, "Ni": 8.7, "F": 15.2}}, "ground_state": {"method": "r²SCAN+U", "program": "our DFT code", "energy_above_hull_meV_per_atom": 13, "magnetic_order": "ferromagnetic", "kind_of_order_is_decided_in_this_method": false}, "notes_on_the_results": {"notes": ["The remaining notes are on the crystal's structure and ground state.", "The magnetic order is undecided, since the lowest states are too close to rank with confidence.", "The gap depends on the order: in r²SCAN+U and on the same k-points, another state, with opposed spins and no net moment, has a gap that is 0.05 eV wider."]}, "run_times": {"this_property": ["Our DFT code, r²SCAN+U single point with Bader charges (18 atoms, 196 k-points, spin-polarised): 24 s on 16 vCPUs (AMD EPYC)."]}}